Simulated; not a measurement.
{"formula": "Tl2B2Se7", "space_group": "C2/c", "property": "large polarons", "method": {"name": "r²SCAN+rVV10, by Fröhlich's model and Feynman's solution of it, from the band masses, the Born charges and the vibrations at Γ, with the response to a field in r²SCAN", "program": "dft", "known_error": "In our tests on six simple semiconductors and halides, the electrons' coupling lay within 20% of the value that follows from measurements in five (listed by Devreese, arXiv:cond-mat/0004497) and was half of it in CuCl (whose measured phonon we took from memory), and holes, edges of d or f bands and compounds of Pb, Bi or Po weren't tested."}, "notes": ["Spin–orbit coupling is left out. Where an edge is made of the levels of Tl or Se, other than s levels, it can change that carrier's mass severalfold, and the other values change with the mass.", "Masses are in electron masses, at the polar phonons' energy from each band edge, and α is the Fröhlich coupling. The model leaves out short-range forces, which can trap a carrier whatever its α.", "Here k is in the reciprocal vectors of the cell that is given.", "The remaining notes are on the crystal's structure and ground state.", "The gap in r²SCAN+rVV10 is typically 20 to 30% too narrow, by our tests."], "caution": "Some of these results are doubtful; see the notes after them.", "structure": {"cell": {"a": 15.244, "b": 7.081, "c": 11.913, "beta": 119.24}, "sites": [["Tl", "8f", 0.1064, 0.2257, 0.0276], ["B", "8f", 0.1163, 0.2778, 0.3497], ["Se", "4e", 0, 0.4657, 0.25], ["Se", "8f", 0.0839, 0.0143, 0.2685], ["Se", "8f", 0.1283, 0.301, 0.5275], ["Se", "8f", 0.2316, 0.3891, 0.3301]], "relaxed_in": "r²SCAN+rVV10", "starting_structure": "a measured one from the Crystallography Open Database"}, "values": {"electron_frohlich_coupling": null, "electron_polaron_binding_meV": null, "electron_polaron_mass_m_e": null, "hole_frohlich_coupling": null, "hole_polaron_binding_meV": null, "hole_polaron_mass_m_e": null, "mean_longitudinal_polar_phonon_meV": null}, "ground_state": {"method": "r²SCAN+rVV10", "program": "dft", "energy_above_hull_meV_per_atom": 0, "magnetic_order": "none"}, "notes_on_the_results": {"notes": ["A polar vibration is so soft that the coupling depends on small errors in the forces. The lowest polar one lies at 32 cm⁻¹, and its kinetic energy is 93% Tl. Adding (2.5 meV)² to the square of each vibration's energy changes the coupling by more than our limit of 8%.", "ε∞ is 7.25 and ε₀ is 12.8, and 1/ε∞ − 1/ε₀, as a mean over directions, is 0.0609. The longitudinal polar modes that screen most lie between 6 and 17 meV. Of all this, only ε∞ counts as a value.", "Electrons, at Γ: the conductivity mass is 0.73, and α uses ⟨√m⟩² = 1.3. Summed over the polar modes, α is 2.94, and with a mean phonon of 10 meV the length √(ħ/2mω) is 17.3 Å. The polaron is bound by 29.4 meV, and its mass is 4.2. With the band's anisotropy, the coupling is taken to add to the polaron's mass as α = 5.72 would in a round band. By direction and band, the masses run from about 0.22 to 14 or more, so one mass stands for them only roughly. The polaron's mass is unsure, since at so strong a coupling it rises steeply with any error in α, and the carrier may trap itself. None of these numbers for the electrons counts as a value, since they rest on that soft vibration, and since in r²SCAN+rVV10 another valley at a point near k = (0.29, 0.46, −0.33), or a flat stretch of the band, lies within 0.05 eV of their edge, and the model leaves that out.", "Holes, at a point near k = (0.33, 0, 0.33): the conductivity mass is 0.91, and α uses ⟨√m⟩² = 1.0. Summed over the polar modes, α is 2.37, and with a mean phonon of 10 meV the length √(ħ/2mω) is 19.3 Å. The polaron is bound by 23.8 meV, and its mass is 1.6. With the band's anisotropy, the coupling is taken to add to the polaron's mass as α = 2.87 would in a round band. By direction and band, the masses run from about 0.51 to 3.2 or more, so one mass stands for them only roughly. None of these numbers for the holes counts as a value, since they rest on that soft vibration.", "With so narrow a calculated gap, ε∞ and a light band's mass can be far off, and the polarons' values with them."]}, "run_times": {"this_property": ["r²SCAN+rVV10 finite-difference Γ-point phonons with their ground state (22 atoms, 30 k-points): 6.5 min on 16 vCPUs (Intel Xeon).", "r²SCAN DFPT permittivity and Born charges with their ground state (22 atoms, 30 k-points, further k-points of its own for the field's response): 3.7 min on 16 vCPUs (Intel Xeon).", "r²SCAN+rVV10 single point with band energies, 4 runs (22 atoms, 24 k-points): from 15 s (bands at 17 k-points) to 61 s (bands at 197 k-points) on 16 vCPUs, summing to 2.6 min.", "r²SCAN+rVV10 single point with band energies (22 atoms, 24 k-points, bands at 1 k-point): 37 s on 4 vCPUs (Intel Xeon).", "Together these used 3.5 vCPU-hours."]}}